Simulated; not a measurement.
{"formula": "MgSb2Te4", "space_group": "R-3m", "property": "Seebeck coefficient against doping and temperature", "of": {"carriers": "holes"}, "method": {"name": "Boltzmann equation at a constant relaxation time, on HSE06's bands with spin–orbit coupling, as our own script fitted them to its levels and r²SCAN's", "program": "The DFT code and BoltzTraP2 26.3.1", "known_error": "In our tests on 16 doped crystals with gaps under 1 eV in r²SCAN, it missed 66 measured coefficients by 20 μV/K in the median, and nine in ten by under 70. Our checks add no k-points between the lines that a note describes, so a value can occasionally be off by several times what they show, above all where many bands cross near an edge, as in a supercell."}, "notes": ["The undoped values hang on the gap, and the coefficient above all on the assumption that electrons and holes have the same relaxation time. At 300 K they hold only for a perfect crystal, since a real one's defects can outnumber so few carriers.", "Each mass is that of one parabolic band with as many holes and the same conductivity or Seebeck coefficient. Those are of the holes alone, and count the undoped crystal's own among them.", "The values without an axis are for grains of all orientations side by side.", "While one sign of carrier conducts, the coefficient depends on how the relaxation time changes with energy, and not on its length. The second set of values has scattering in proportion to the density of states, which in doped crystals missed measurements by more, nearly always falling short, and sometimes had the wrong sign.", "Doping only moves the Fermi level in the static crystal's bands, which is crude at 10²¹ per cm³. Phonon drag and polarons are left out, and whether the crystal can be so doped or so heated isn't calculated.", "The remaining notes are on the crystal's structure and ground state.", "The ground state's two gaps alone don't show whether spin–orbit coupling has inverted the bands.", "Without spin–orbit coupling, a narrow gap in r²SCAN+rVV10 of a compound of Sb, Te, Hg or Tl can be too wide as well as too narrow.", "With spin–orbit coupling a gap in r²SCAN+rVV10 is usually too narrow, unless the bands are inverted, so it needn't be nearer the real one than the gap without."], "caution": "Some of these results are doubtful; see the notes after them.", "structure": {"cell": {"a": 4.28, "c": 41.26}, "sites": [["Mg", "3a", 0, 0, 0], ["Sb", "6c", 0, 0, 0.4224], ["Te", "6c", 0, 0, 0.1295], ["Te", "6c", 0, 0, 0.2936]], "relaxed_in": "r²SCAN+rVV10", "starting_structure": "a calculated one from the Alexandria database"}, "values": {"net_doping_per_cm3": [1e+18, 1e+19, 1e+20, 1e+21], "seebeck_coefficient_microvolt_per_K": {"300 K": [349, 175, 76, 57], "600 K": [440, 289, 138, 106], "900 K": [-54, 318, 207, 139]}, "seebeck_coefficient_with_scattering_by_density_of_states_microvolt_per_K": {"300 K": [272, 99, 11, 23], "600 K": [323, 189, 46, 33], "900 K": [-82, 197, 90, 47]}, "seebeck_coefficient_by_axis_microvolt_per_K": {"a": {"300 K": [351, 179, 84, 51], "600 K": [442, 300, 150, 97], "900 K": [-63, 326, 217, 131]}, "c": {"300 K": [344, 166, 50, 120], "600 K": [434, 256, 91, 165], "900 K": [-15, 289, 164, 187]}}, "conductivity_over_relaxation_time_1e18_per_ohm_m_s": {"300 K": [0.076, 0.69, 5.0, 23], "600 K": [0.059, 0.54, 4.3, 26], "900 K": [0.21, 0.47, 3.8, 29]}, "conductivity_over_relaxation_time_by_axis_1e18_per_ohm_m_s": {"a": {"300 K": [0.079, 0.72, 5.7, 32], "600 K": [0.065, 0.6, 5.1, 35], "900 K": [0.26, 0.55, 4.6, 37]}, "c": {"300 K": [0.068, 0.61, 3.6, 6.4], "600 K": [0.046, 0.42, 2.7, 9.7], "900 K": [0.12, 0.3, 2.1, 13]}}, "undoped_seebeck_coefficient_microvolt_per_K": {"300 K": -323, "600 K": -194, "900 K": -176}, "undoped_seebeck_coefficient_with_scattering_by_density_of_states_microvolt_per_K": {"300 K": -534, "600 K": -267, "900 K": -153}, "undoped_seebeck_coefficient_by_axis_microvolt_per_K": {"a": {"300 K": -444, "600 K": -244, "900 K": -182}, "c": {"300 K": 382, "600 K": 92, "900 K": -146}}, "undoped_conductivity_over_relaxation_time_1e18_per_ohm_m_s": {"300 K": 6.3e-05, "600 K": 0.021, "900 K": 0.22}, "undoped_conductivity_over_relaxation_time_by_axis_1e18_per_ohm_m_s": {"a": {"300 K": 8.1e-05, "600 K": 0.027, "900 K": 0.27}, "c": {"300 K": 2.8e-05, "600 K": 0.0095, "900 K": 0.11}}, "undoped_carriers_of_each_sign_per_cm3": {"300 K": 270000000000000.0, "600 K": 1.3e+17, "900 K": 1.8e+18}, "fermi_level_below_the_valence_band_top_eV": {"300 K": [-0.04, 0.04, 0.17, 0.44], "600 K": [-0.15, -0.02, 0.14, 0.42], "900 K": [-0.23, -0.11, 0.09, 0.4]}, "conductivity_mass_in_electron_masses": {"300 K": [0.37, 0.41, 0.57, 1.2], "600 K": [0.5, 0.52, 0.66, 1.1], "900 K": [0.64, 0.65, 0.75, 0.97]}, "seebeck_mass_in_electron_masses": {"300 K": [0.32, 0.36, 0.56, 1.9], "600 K": [0.45, 0.47, 0.58, 1.9], "900 K": [0.61, 0.62, 0.73, 1.8]}, "highest_power_factor_over_relaxation_time_1e10_W_per_m_K2_s": {"300 K": 7.6, "600 K": 30, "900 K": 56}, "doping_at_that_power_factor_per_cm3": {"300 K": 1e+21, "600 K": 1e+21, "900 K": 1e+21}, "seebeck_coefficient_at_that_power_factor_microvolt_per_K": {"300 K": 57, "600 K": 106, "900 K": 139}, "with_a_coefficient_of_at_least_100_microvolt_per_K": {"highest_power_factor_over_relaxation_time_1e10_W_per_m_K2_s": {"300 K": 2.7}, "doping_at_that_power_factor_per_cm3": {"300 K": 5e+19}, "seebeck_coefficient_at_that_power_factor_microvolt_per_K": {"300 K": 100}}, "gap_of_these_bands_eV": 0.48}, "ground_state": {"method": "r²SCAN+rVV10", "program": "dft", "energy_above_hull_meV_per_atom": 14, "magnetic_order": "none"}, "notes_on_the_results": {"notes": ["The bands are r²SCAN's, corrected by a fit to HSE06's own levels at 43 k-points. Near the edges the fit misses a point that is left out of it by about 4 meV, on average.", "The bands have a gap of 0.48 eV, against a gap of 0.34 eV in r²SCAN with spin–orbit coupling. HSE06 was made self-consistent on a thin k-mesh, which can widen a narrow gap by about 0.05 eV.", "The sums count the calculated bands' states within 1.2 eV of the band edges, with BoltzTraP2's limit on the Fermi function's argument (fd._FD_XMAX) set to 60. For the second set, our script finds the mean squared velocity at each energy in bins of 0.005 meV, on up to eight randomly shifted k-meshes.", "BoltzTraP2 interpolated the bands from 1,494 k-points that symmetry leaves distinct, and misses further points near the edges by about 1 meV. The crystal's lattice planes lie up to 13.8 Å apart, so each k-point near a band edge was put on a line of 16 across the zone, at right angles to those planes. As a check, the sums were repeated with lines of half as many, and with a Fourier series that is smoother from one line to the next, each time with other random shifts. That changes the given tables of Seebeck coefficients and conductivities by 2% or less, with a coefficient's size taken as at least 86 μV/K and at most 500.", "The undoped crystal's own electrons and holes change the coefficient by 10 μV/K or more up to 10¹⁸ per cm³ at 600 K and up to 10¹⁹ at 900 K, and the second set's often at heavier doping and lower temperature too. Those values, of which some even have their sign reversed, hang on the gap, and on giving electrons and holes the same relaxation time.", "The highest power factor is sought among the dopings of 10¹⁷ to 10²¹ per cm³ that give the coefficient the carriers' own sign, and leave the Fermi level within 0.5 eV of the gap. At 300, 600 and 900 K it is still rising at one of those limits. At 300 K its coefficient is under 100 μV/K in size, so the carriers' own conduction of heat would leave a poor thermoelectric."]}, "run_times": {"this_property": ["r²SCAN single point, 2 runs (7 atoms): 5 s (49 k-points) and 8 s (196 k-points) on 4 vCPUs (AMD EPYC).", "r²SCAN single point with band energies, 3 runs (7 atoms, 121 k-points): from 10 s (bands at 19 k-points) to 15 s (bands at 88 k-points) on 4 vCPUs (AMD EPYC), summing to 36 s.", "r²SCAN+SOC single point with band energies, 5 runs (7 atoms, 100 k-points): from 7 s (bands at 11 k-points) to 26 s (bands at 100 k-points) on 16 vCPUs, summing to 73 s.", "r²SCAN+SOC single point with band energies (7 atoms, 100 k-points, bands at 4 k-points): 21 s on 4 vCPUs (Intel Xeon).", "Gaussian-process model of a hybrid's correction to the bands, 3 runs: 1 s each on 4 vCPUs (AMD EPYC), summing to 3 s.", "HSE06+SOC single point with band energies, 2 runs (7 atoms, 16 k-points, light settings): 77 s (bands at 17 k-points) and 2.3 min (bands at 22 k-points) on 16 vCPUs.", "r²SCAN+SOC single point with band energies, 10 runs (7 atoms, 100 k-points): from 18 s to 42 s (both of those: bands at 131 k-points) on 16 vCPUs (Intel Xeon), summing to 5.3 min.", "BoltzTraP2, band interpolation and Boltzmann transport, 3 runs (7 atoms, 9 bands): from 43 s (758 irreducible k-points) to 72 s (1,494 irreducible k-points) on 4 vCPUs (AMD EPYC), summing to 2.9 min.", "Together these used 3.0 vCPU-hours."]}}